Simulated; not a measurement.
{"formula": "BaCuZn2", "space_group": "R-3m", "property": "Bader charges", "method": {"name": "r²SCAN, with Bader's analysis of the density", "program": "our DFT code", "known_error": "In our tests on over 100 crystals, our DFT code's and VASP's mean charges of an element differed by 0.01 e in the median, and by about 0.3 e at most, in perchlorates, where our DFT code's match a calculation with all the electrons."}, "notes": ["A Bader charge is not an oxidation state: in a salt it's usually smaller, and in an alloy it also counts how the atoms share the space.", "Our own script averages the atoms' charges, and gives any maximum of the density on a bond between two like atoms of a non-metal or metalloid to those atoms.", "Electrons between the atoms, as in an electride, count as an atom's unless the density has a maximum there."], "caution": "The crystal's structure or ground state is in some doubt; see the notes after the results.", "values": {"mean_charges_e": {"Ba": 1.13, "Cu": -0.53, "Zn": -0.3}, "mean_basin_volumes_Å3": {"Ba": 31.7, "Cu": 21.1, "Zn": 20.5}}, "structure": {"cell": {"a": 4.304, "c": 17.524}, "sites": [["Ba", "3a", 0, 0, 0], ["Cu", "3b", 0, 0, 0.5], ["Zn", "6c", 0, 0, 0.1893]], "relaxed_in": "r²SCAN", "starting_structure": "a calculated one from the Alexandria database"}, "ground_state": {"method": "r²SCAN", "program": "our DFT code", "energy_above_hull_meV_per_atom": 17, "magnetic_order": "none"}, "notes_on_the_results": {"notes": ["The remaining notes are on the crystal's structure and ground state.", "The crystal lies 17 meV per atom above another structure of this formula, one from Alexandria in space group P2_1/m."]}, "run_times": {"this_property": ["Our DFT code, r²SCAN single point with Bader charges (4 atoms, 2,560 k-points): 37 s on 4 vCPUs (Intel Xeon)."]}}